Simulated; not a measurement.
{"formula": "Sr6Fe(CN2)2N3", "space_group": "P2_12_12", "property": "effective masses", "method": {"name": "r²SCAN without spin–orbit coupling or phonons, as the bare bands' conductivity masses, averaged over each edge's carriers at 300 K", "program": "The DFT code and BoltzTraP2 26.3.1", "known_error": "We have no test on magnets, whose masses depend strongly on the functional."}, "notes": ["A carrier's mass is the harmonic mean over directions.", "The distance to the next band is the least at one k-point, among the states within 0.1 eV of the edge.", "The masses are averaged over magnetic domains.", "The moments are held in their order, which a real crystal may have lost at 300 K. Another order, even of nearly the same energy, can halve or double a heavy mass.", "Values are capped at 50 mₑ. A heavier mass is only rough, and the interpolation's noise can make it far too light.", "The remaining notes are on the crystal's structure and ground state.", "r²SCAN can choose the wrong magnetic order, or give one to a crystal that really has none."], "caution": "The crystal's structure or ground state is in some doubt; see the notes after the results.", "structure": {"cell": {"a": 9.909, "b": 14.724, "c": 3.851}, "sites": [["Sr", "4c", 0.0712, 0.3903, 0.4456], ["Sr", "4c", 0.099, 0.8333, 0.9861], ["Sr", "4c", 0.244, 0.5572, 0.9458], ["Fe", "2a", 0, 0, 0.5183], ["C", "4c", 0.2266, 0.2195, 0.6795], ["N", "2b", 0, 0.5, 0.9383], ["N", "4c", 0.1333, 0.2484, 0.8591], ["N", "4c", 0.1681, 0.9448, 0.5224], ["N", "4c", 0.1712, 0.6922, 0.4712]], "relaxed_in": "r²SCAN", "starting_structure": "a measured one from the Crystallography Open Database"}, "values": {"electron_mass_mₑ": 1.5, "electron_masses_by_direction_mₑ": {"along a": 1.1, "along c": 1.2, "along b": 3.2}, "electron_density_of_states_mass_mₑ": 1.8, "effective_density_of_conduction_states_at_300_K_per_cm3": 6.3e+19, "distance_to_the_next_conduction_band_of_its_spin_eV": 0.0, "hole_mass_mₑ": 2.7, "hole_masses_by_direction_mₑ": {"along c": 0.91, "along b": "over 50", "along a": "over 50"}, "hole_density_of_states_mass_mₑ": 3.9, "effective_density_of_valence_states_at_300_K_per_cm3": 1.9e+20, "distance_to_the_next_valence_band_of_its_spin_eV": 0.0}, "ground_state": {"method": "r²SCAN", "program": "dft", "energy_above_hull_meV_per_atom": 0, "magnetic_order": "antiferromagnetic", "kind_of_order_is_decided_in_this_method": false}, "notes_on_the_results": {"notes": ["Holes: 0.91 mₑ along c, 73 along b and 620 along a, with a harmonic mean of 2.69. Their density-of-states mass, with all bands and valleys, is 3.85 mₑ. At the edge's own wavevector, the next band of its spin lies 0.02 eV lower. Among the states within 0.1 eV of the edge, that vertical distance falls to zero.", "The magnetic cell is twice as large as the crystal's primitive cell. That folds the bands, so the next band can be the same one, brought from another wavevector.", "The remaining notes are on the crystal's structure and ground state.", "The magnetic order is undecided, since the states that were compared may fill their orbitals differently.", "Without a U, the gap in r²SCAN of a compound with moments on an open d shell can be several times too narrow."]}, "run_times": {"this_property": ["r²SCAN single point with band energies, 9 runs (64 atoms, 48 k-points, spin-polarised): from 4.2 min (bands at 1 k-point) to 27 min (bands at 160 k-points) on 16 vCPUs (AMD EPYC), summing to 2.9 h.", "BoltzTraP2, band interpolation and Boltzmann transport (64 atoms, 28 bands, 370 irreducible k-points): 9 s on 4 vCPUs (AMD EPYC).", "Together these used 46 vCPU-hours."]}}